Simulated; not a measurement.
{"material": "amorphous Ti₀.₉Sc₀.₁O₁.₉₅ on Ge", "family": "amorphous insulators on silicon, germanium and other cubic channels", "design": {"channel": "Ge", "host": "Ti", "guest": "Sc", "share": 0.1, "nitrogen": 0}, "what": "one periodic stack of amorphous Ti₀.₉Sc₀.₁O₁.₉₅ and Ge(001), with two interfaces", "formula": "Sc4Ti39Ge88O100", "method": "A stack is periodic, with two abrupt interfaces on Ge(001), and has no native oxide, interlayer, hydrogen or fixed charge. The insulator has just enough extra anions to take the electrons of the faces' cut bonds. The insulator was melted and quenched between the faces by the learned potential PET-MAD, with every mass set to 25 u, under restraints that keep the channel whole, its back bonds free of anions, the anions apart and the film unpolarised. Then r²SCAN relaxed it for up to about eight steps at one k-point, with the channel's inner planes held, and lined up the two sides by the potentials at their atoms. The insulator's edges are medians over 6 cells of the glass alone, which PET-MAD quenched and r²SCAN relaxed. They are from PBE0 with 1/ε∞ of exact exchange, in one snapshot of PET-MAD's zero-point and 300 K vibrations. The channel's edges are HSE06's at r²SCAN's lattice, with the valence edge raised as spin–orbit coupling raises r²SCAN's. The code is our DFT code, but for the channel's lattice and spin–orbit shift and the glass's ε∞, which are VASP's.", "check_against_measurements": {"summary": "This method failed its check, against internal photoemission from one group on 12 channels and photoemission from seven groups on silicon. Between channels, a change in the insulator's conduction edge over the channel's valence edge was 0.68 eV off (root mean square), where 0.5 was allowed and predicting no change gives 0.70. A change of insulator was 0.69 eV off for electrons, against 0.64, and 0.87 for holes, against 0.92. Without silica, both were about twice as far off as predicting no change. Against internal photoemission, the conduction edges of insulators other than silica lay 0.5 eV too low on silicon, on average, and 0.5 eV too high on germanium. Barriers for holes were 0.7 eV too high on average, and Al₂O₃'s and HfO₂'s on silicon 0.9 to 2.3 eV too high. Nine of the alloy channels weren't compared, SiGe among them. The channel's gap, which the barrier for electrons subtracts, is unchecked, as are the density, the permittivity and the bonds.", "properties": {}}, "caveats": ["The potential feels no long-range field, and it sets where the ions near the interface end up, and so the interface's dipole. Melting eight pairs again in r²SCAN moved their mean barriers by up to 0.7 eV, and the standard errors leave that out.", "A stack has a gap if r²SCAN gives it over 0.3 eV at its one k-point. The others are averaged in, and the mean is unsound if they are the majority.", "By our own rule, a cell is partly crystallised if its cations' strongest Bragg peak is over half a perfect crystal's. Glassy ones have 0.15 to 0.4 of it, and some lie between.", "The hybrid's gaps of these glasses can miss those of real films by about 2 eV either way. Silica's is 9.9 eV against a measured 8.9 (Afanas'ev and Stesmans, 2000)."], "this_stack": {"electron_barrier_ev": 1.076, "hole_barrier_ev": 3.076, "r2scan_gap_at_one_k_point_ev": 0.866}, "mean_of_all_stacks": {"electron_barrier_ev": 1.274, "hole_barrier_ev": 2.876, "percent_with_a_gap": 90.0}, "partly_crystallised": false, "strongest_bragg_peak_of_the_cations": 0.246, "mean_atom_of_the_channel_faces": {"bonds_to_insulator_anions": 2.125, "bonds_to_insulator_cations": 0.0, "bonds_along_the_face": 0.0, "share_with_under_four_bonds": 0.0}, "largest_force_left_ev_angstrom": 0.08, "quench_ps": 14.7, "structure_from_learned_potential": {"lattice_angstrom": [[11.361, 0.0, 0.0], [0.0, 11.361, 0.0], [0.0, 0.0, 31.67]], "sites_fractional": [["Ge", 0.0216, 0.0197, 0.4383], ["Ge", 0.2262, 0.2167, 0.4474], ["Ge", 0.956, 0.4544, 0.4525], ["Ge", 0.2373, 0.7465, 0.4571], ["Ge", 0.5369, 0.0505, 0.4514], ["Ge", 0.7484, 0.2522, 0.4384], ["Ge", 0.5165, 0.5344, 0.4512], ["Ge", 0.7492, 0.7281, 0.4517], ["Ge", 0.1176, 0.3701, 0.4076], ["Ge", 0.3818, 0.1279, 0.4027], ["Ge", 0.1444, 0.8784, 0.4024], ["Ge", 0.3633, 0.6266, 0.407], ["Ge", 0.6169, 0.3869, 0.4035], ["Ge", 0.8764, 0.1267, 0.3976], ["Ge", 0.6299, 0.8796, 0.4114], ["Ge", 0.8793, 0.6162, 0.4047], ["Ge", 0.0028, 0.2534, 0.3573], ["Ge", 0.26, 0.0037, 0.3573], ["Ge", 0.0059, 0.7504, 0.3613], ["Ge", 0.2463, 0.4964, 0.3613], ["Ge", 0.5, 0.2566, 0.3586], ["Ge", 0.7473, 0.9948, 0.3595], ["Ge", 0.4972, 0.7544, 0.3632], ["Ge", 0.7499, 0.5021, 0.3586], ["Ge", 0.125, 0.125, 0.3139], ["Ge", 0.375, 0.375, 0.3139], ["Ge", 0.125, 0.625, 0.3139], ["Ge", 0.375, 0.875, 0.3139], ["Ge", 0.625, 0.125, 0.3139], ["Ge", 0.875, 0.375, 0.3139], ["Ge", 0.625, 0.625, 0.3139], ["Ge", 0.875, 0.875, 0.3139], ["Ge", 0.0, 0.0, 0.269], ["Ge", 0.25, 0.25, 0.269], ["Ge", 0.0, 0.5, 0.269], ["Ge", 0.25, 0.75, 0.269], ["Ge", 0.5, 0.0, 0.269], ["Ge", 0.75, 0.25, 0.269], ["Ge", 0.5, 0.5, 0.269], ["Ge", 0.75, 0.75, 0.269], ["Ge", 0.125, 0.375, 0.2242], ["Ge", 0.375, 0.125, 0.2242], ["Ge", 0.125, 0.875, 0.2242], ["Ge", 0.375, 0.625, 0.2242], ["Ge", 0.625, 0.375, 0.2242], ["Ge", 0.875, 0.125, 0.2242], ["Ge", 0.625, 0.875, 0.2242], ["Ge", 0.875, 0.625, 0.2242], ["Ge", 0.0, 0.25, 0.1794], ["Ge", 0.25, 0.0, 0.1794], ["Ge", 0.0, 0.75, 0.1794], ["Ge", 0.25, 0.5, 0.1794], ["Ge", 0.5, 0.25, 0.1794], ["Ge", 0.75, 0.0, 0.1794], ["Ge", 0.5, 0.75, 0.1794], ["Ge", 0.75, 0.5, 0.1794], ["Ge", 0.125, 0.125, 0.1345], ["Ge", 0.375, 0.375, 0.1345], ["Ge", 0.125, 0.625, 0.1345], ["Ge", 0.375, 0.875, 0.1345], ["Ge", 0.625, 0.125, 0.1345], ["Ge", 0.875, 0.375, 0.1345], ["Ge", 0.625, 0.625, 0.1345], ["Ge", 0.875, 0.875, 0.1345], ["Ge", 0.0001, 0.9965, 0.0887], ["Ge", 0.2557, 0.2478, 0.0882], ["Ge", 0.999, 0.5, 0.0877], ["Ge", 0.2497, 0.7526, 0.089], ["Ge", 0.5006, 0.9994, 0.087], ["Ge", 0.7509, 0.2513, 0.0894], ["Ge", 0.4993, 0.4953, 0.087], ["Ge", 0.7526, 0.751, 0.0884], ["Ge", 0.1363, 0.3811, 0.045], ["Ge", 0.3664, 0.115, 0.04], ["Ge", 0.1173, 0.8665, 0.0424], ["Ge", 0.3813, 0.6371, 0.0444], ["Ge", 0.6204, 0.3581, 0.0411], ["Ge", 0.8777, 0.1275, 0.0457], ["Ge", 0.6429, 0.8872, 0.0434], ["Ge", 0.8695, 0.6209, 0.0417], ["Ge", 0.0254, 0.2387, 0.0029], ["Ge", 0.2179, 0.003, 0.9927], ["Ge", 0.01, 0.724, 0.9938], ["Ge", 0.237, 0.5318, 0.0011], ["Ge", 0.5173, 0.2111, 0.9917], ["Ge", 0.7424, 0.0421, 0.9918], ["Ge", 0.5323, 0.7423, 0.0013], ["Ge", 0.72, 0.5106, 0.9996], ["Ti", 0.718, 0.8144, 0.8605], ["O", 0.2427, 0.7385, 0.8147], ["O", 0.7592, 0.7879, 0.8], ["O", 0.4324, 0.6899, 0.7766], ["O", 0.2598, 0.7789, 0.7166], ["Ti", 0.0552, 0.8255, 0.6128], ["O", 0.4693, 0.0984, 0.8846], ["O", 0.8107, 0.2935, 0.7905], ["Ti", 0.2761, 0.7272, 0.6609], ["O", 0.7558, 0.4643, 0.9481], ["Ti", 0.518, 0.9068, 0.6661], ["O", 0.2271, 0.9982, 0.8014], ["Ti", 0.603, 0.7461, 0.7764], ["O", 0.8679, 0.8472, 0.7205], ["O", 0.0835, 0.6527, 0.7488], ["O", 0.9755, 0.0888, 0.9052], ["O", 0.8742, 0.5764, 0.661], ["O", 0.5587, 0.7905, 0.8311], ["O", 0.0951, 0.0003, 0.6186], ["O", 0.0971, 0.7226, 0.4836], ["Ti", 0.9751, 0.8051, 0.5102], ["Ti", 0.0254, 0.4271, 0.8664], ["Sc", 0.0542, 0.6919, 0.8823], ["Ti", 0.3949, 0.7533, 0.8376], ["O", 0.5062, 0.2211, 0.6556], ["O", 0.0971, 0.7176, 0.6542], ["O", 0.8547, 0.8818, 0.8763], ["O", 0.4528, 0.0425, 0.4986], ["O", 0.961, 0.1706, 0.569], ["O", 0.6404, 0.6244, 0.6524], ["O", 0.4127, 0.6412, 0.8741], ["O", 0.1536, 0.5324, 0.8715], ["O", 0.6736, 0.9011, 0.6533], ["O", 0.0378, 0.1576, 0.8127], ["O", 0.443, 0.9708, 0.62], ["Ti", 0.0009, 0.272, 0.7762], ["O", 0.3187, 0.9707, 0.9503], ["O", 0.584, 0.2466, 0.838], ["Ti", 0.2172, 0.8874, 0.9064], ["O", 0.869, 0.3431, 0.8802], ["O", 0.5249, 0.4414, 0.6112], ["O", 0.9677, 0.6758, 0.8264], ["O", 0.9185, 0.848, 0.6415], ["O", 0.4851, 0.4058, 0.7833], ["O", 0.8414, 0.0836, 0.6466], ["O", 0.832, 0.9492, 0.9603], ["Ti", 0.0868, 0.0088, 0.8273], ["O", 0.9421, 0.5482, 0.8954], ["O", 0.5076, 0.4961, 0.6969], ["O", 0.0088, 0.4975, 0.5017], ["O", 0.0217, 0.9263, 0.5487], ["Ti", 0.7363, 0.3123, 0.8413], ["O", 0.7535, 0.0414, 0.7273], ["O", 0.2365, 0.566, 0.5452], ["O", 0.4865, 0.0295, 0.7058], ["O", 0.511, 0.2826, 0.9423], ["O", 0.6148, 0.6174, 0.9856], ["Ti", 0.1365, 0.1819, 0.9156], ["O", 0.3006, 0.2504, 0.4949], ["O", 0.2903, 0.319, 0.6773], ["O", 0.6505, 0.1538, 0.4663], ["O", 0.3812, 0.4141, 0.8779], ["Ti", 0.3724, 0.1485, 0.5311], ["O", 0.2866, 0.2295, 0.925], ["O", 0.6295, 0.6014, 0.7536], ["O", 0.4659, 0.2283, 0.5639], ["O", 0.9961, 0.4314, 0.8082], ["O", 0.1124, 0.6106, 0.9823], ["Ti", 0.3819, 0.6257, 0.5355], ["Ti", 0.5553, 0.2901, 0.6077], ["Sc", 0.7153, 0.5346, 0.6996], ["O", 0.4561, 0.6539, 0.5832], ["O", 0.9463, 0.9232, 0.4718], ["Sc", 0.9579, 0.7013, 0.6967], ["O", 0.777, 0.1803, 0.9611], ["O", 0.0378, 0.4854, 0.5907], ["O", 0.2179, 0.7314, 0.9095], ["Ti", 0.2459, 0.6847, 0.7606], ["O", 0.7104, 0.2565, 0.5955], ["O", 0.0911, 0.4787, 0.6839], ["Ti", 0.6226, 0.0761, 0.8513], ["Ti", 0.3424, 0.0558, 0.838], ["O", 0.8303, 0.7402, 0.4998], ["O", 0.1392, 0.1406, 0.9806], ["O", 0.7, 0.4642, 0.8519], ["O", 0.454, 0.5137, 0.5011], ["O", 0.8607, 0.5973, 0.7413], ["O", 0.606, 0.1956, 0.7549], ["O", 0.2491, 0.08, 0.5645], ["O", 0.7258, 0.6807, 0.8903], ["Ti", 0.5852, 0.0327, 0.7529], ["Ti", 0.8671, 0.2059, 0.9166], ["O", 0.2969, 0.5296, 0.7442], ["O", 0.3736, 0.2128, 0.7456], ["Ti", 0.4653, 0.251, 0.7897], ["Ti", 0.7668, 0.2334, 0.736], ["Ti", 0.4963, 0.5845, 0.638], ["O", 0.7381, 0.3566, 0.7051], ["O", 0.9284, 0.209, 0.7313], ["Ti", 0.9801, 0.4674, 0.6436], ["O", 0.6316, 0.9432, 0.8862], ["O", 0.3031, 0.4977, 0.9527], ["Ti", 0.2117, 0.4134, 0.7121], ["Ti", 0.285, 0.9955, 0.6174], ["O", 0.4835, 0.0486, 0.8026], ["O", 0.5849, 0.0664, 0.9743], ["O", 0.3499, 0.2174, 0.8332], ["Ti", 0.9465, 0.9215, 0.9218], ["O", 0.703, 0.0104, 0.8049], ["O", 0.0788, 0.8786, 0.8707], ["O", 0.97, 0.7577, 0.9401], ["O", 0.9977, 0.2806, 0.9492], ["Ti", 0.0757, 0.0631, 0.5676], ["O", 0.6332, 0.6311, 0.4652], ["O", 0.1189, 0.1133, 0.4687], ["O", 0.9645, 0.9449, 0.7933], ["O", 0.3644, 0.8971, 0.8696], ["O", 0.5996, 0.8633, 0.7392], ["O", 0.7524, 0.1586, 0.8732], ["O", 0.4976, 0.8027, 0.953], ["Ti", 0.8537, 0.2079, 0.6116], ["Ti", 0.3795, 0.1866, 0.6886], ["O", 0.8482, 0.3456, 0.4673], ["Ti", 0.8116, 0.9469, 0.6735], ["O", 0.2773, 0.0795, 0.6645], ["Ti", 0.416, 0.2648, 0.8955], ["Ti", 0.4724, 0.5316, 0.7491], ["O", 0.134, 0.3258, 0.7505], ["Ti", 0.8248, 0.9212, 0.7718], ["O", 0.4436, 0.7674, 0.6641], ["O", 0.9199, 0.3221, 0.6419], ["Ti", 0.3035, 0.5395, 0.8974], ["Ti", 0.0792, 0.5706, 0.5465], ["Sc", 0.4893, 0.9565, 0.9277], ["O", 0.2394, 0.8371, 0.6147], ["O", 0.1074, 0.9378, 0.9487], ["O", 0.1071, 0.2967, 0.8779], ["O", 0.021, 0.7183, 0.5654], ["O", 0.3407, 0.7531, 0.4989], ["O", 0.1974, 0.0654, 0.8763], ["Ti", 0.969, 0.5853, 0.7827], ["O", 0.3183, 0.5833, 0.6531], ["Ti", 0.7799, 0.5303, 0.8968]]}, "structure_after_r2scan": {"lattice_angstrom": [[11.361, 0.0, 0.0], [0.0, 11.361, 0.0], [0.0, 0.0, 31.67]], "sites_fractional": [["Ge", 0.0227, 0.0201, 0.4382], ["Ge", 0.2262, 0.2178, 0.4463], ["Ge", 0.9552, 0.4539, 0.4524], ["Ge", 0.2359, 0.7456, 0.4569], ["Ge", 0.5367, 0.0537, 0.4519], ["Ge", 0.7481, 0.253, 0.439], ["Ge", 0.5151, 0.5347, 0.4502], ["Ge", 0.7444, 0.7258, 0.4508], ["Ge", 0.1162, 0.3702, 0.4078], ["Ge", 0.3824, 0.1286, 0.4028], ["Ge", 0.1431, 0.8785, 0.4026], ["Ge", 0.362, 0.6264, 0.4065], ["Ge", 0.6172, 0.3869, 0.4037], ["Ge", 0.875, 0.1261, 0.3984], ["Ge", 0.6298, 0.8818, 0.4125], ["Ge", 0.8766, 0.6152, 0.4052], ["Ge", 0.0021, 0.2521, 0.3572], ["Ge", 0.2599, 0.0033, 0.3571], ["Ge", 0.0048, 0.7488, 0.3611], ["Ge", 0.2457, 0.4957, 0.3607], ["Ge", 0.5003, 0.257, 0.3581], ["Ge", 0.7467, 0.9948, 0.3592], ["Ge", 0.4973, 0.7554, 0.3631], ["Ge", 0.7495, 0.5015, 0.358], ["Ge", 0.125, 0.125, 0.3139], ["Ge", 0.375, 0.375, 0.3139], ["Ge", 0.125, 0.625, 0.3139], ["Ge", 0.375, 0.875, 0.3139], ["Ge", 0.625, 0.125, 0.3139], ["Ge", 0.875, 0.375, 0.3139], ["Ge", 0.625, 0.625, 0.3139], ["Ge", 0.875, 0.875, 0.3139], ["Ge", 0.0, 0.0, 0.269], ["Ge", 0.25, 0.25, 0.269], ["Ge", 0.0, 0.5, 0.269], ["Ge", 0.25, 0.75, 0.269], ["Ge", 0.5, 0.0, 0.269], ["Ge", 0.75, 0.25, 0.269], ["Ge", 0.5, 0.5, 0.269], ["Ge", 0.75, 0.75, 0.269], ["Ge", 0.125, 0.375, 0.2242], ["Ge", 0.375, 0.125, 0.2242], ["Ge", 0.125, 0.875, 0.2242], ["Ge", 0.375, 0.625, 0.2242], ["Ge", 0.625, 0.375, 0.2242], ["Ge", 0.875, 0.125, 0.2242], ["Ge", 0.625, 0.875, 0.2242], ["Ge", 0.875, 0.625, 0.2242], ["Ge", 0.0, 0.25, 0.1794], ["Ge", 0.25, 0.0, 0.1794], ["Ge", 0.0, 0.75, 0.1794], ["Ge", 0.25, 0.5, 0.1794], ["Ge", 0.5, 0.25, 0.1794], ["Ge", 0.75, 0.0, 0.1794], ["Ge", 0.5, 0.75, 0.1794], ["Ge", 0.75, 0.5, 0.1794], ["Ge", 0.125, 0.125, 0.1345], ["Ge", 0.375, 0.375, 0.1345], ["Ge", 0.125, 0.625, 0.1345], ["Ge", 0.375, 0.875, 0.1345], ["Ge", 0.625, 0.125, 0.1345], ["Ge", 0.875, 0.375, 0.1345], ["Ge", 0.625, 0.625, 0.1345], ["Ge", 0.875, 0.875, 0.1345], ["Ge", 0.9993, 0.9966, 0.0893], ["Ge", 0.2542, 0.248, 0.0889], ["Ge", 0.9989, 0.5004, 0.0887], ["Ge", 0.2488, 0.7524, 0.0897], ["Ge", 0.4985, 0.0003, 0.0879], ["Ge", 0.7503, 0.2516, 0.0903], ["Ge", 0.4979, 0.4953, 0.0877], ["Ge", 0.7515, 0.7516, 0.0894], ["Ge", 0.1332, 0.3798, 0.0456], ["Ge", 0.3628, 0.1147, 0.0406], ["Ge", 0.1157, 0.8656, 0.0427], ["Ge", 0.3781, 0.6347, 0.0451], ["Ge", 0.618, 0.3575, 0.042], ["Ge", 0.8748, 0.1266, 0.0467], ["Ge", 0.6377, 0.8854, 0.0447], ["Ge", 0.8678, 0.6207, 0.0431], ["Ge", 0.0205, 0.2381, 0.005], ["Ge", 0.2136, 0.0035, 0.9947], ["Ge", 0.0082, 0.7215, 0.9959], ["Ge", 0.2335, 0.5298, 0.0026], ["Ge", 0.5127, 0.211, 0.9938], ["Ge", 0.7368, 0.0379, 0.9957], ["Ge", 0.5281, 0.7406, 0.0036], ["Ge", 0.7175, 0.5109, 0.0026], ["Ti", 0.7082, 0.809, 0.864], ["O", 0.2351, 0.7326, 0.8142], ["O", 0.7524, 0.7801, 0.8047], ["O", 0.4271, 0.6833, 0.7774], ["O", 0.26, 0.7756, 0.7163], ["Ti", 0.0491, 0.8267, 0.6117], ["O", 0.4587, 0.0936, 0.8856], ["O", 0.8015, 0.289, 0.7925], ["Ti", 0.2716, 0.7296, 0.6597], ["O", 0.7538, 0.4611, 0.9511], ["Ti", 0.5111, 0.9198, 0.6572], ["O", 0.2137, 0.9935, 0.8026], ["Ti", 0.5983, 0.7369, 0.7801], ["O", 0.8602, 0.8452, 0.7222], ["O", 0.0793, 0.6516, 0.7477], ["O", 0.9647, 0.0867, 0.907], ["O", 0.8716, 0.5764, 0.6611], ["O", 0.5494, 0.7813, 0.8342], ["O", 0.0891, 0.003, 0.6188], ["O", 0.0972, 0.7213, 0.4849], ["Ti", 0.9728, 0.8025, 0.5102], ["Ti", 0.0146, 0.426, 0.8668], ["Sc", 0.0451, 0.6914, 0.8834], ["Ti", 0.3841, 0.7489, 0.8388], ["O", 0.4998, 0.2172, 0.6572], ["O", 0.0958, 0.7166, 0.6539], ["O", 0.8453, 0.8733, 0.88], ["O", 0.4512, 0.0468, 0.4993], ["O", 0.953, 0.17, 0.5705], ["O", 0.6335, 0.6298, 0.655], ["O", 0.3989, 0.637, 0.8757], ["O", 0.1433, 0.5304, 0.8735], ["O", 0.6703, 0.9044, 0.6522], ["O", 0.0265, 0.1565, 0.8154], ["O", 0.4375, 0.9827, 0.6109], ["Ti", 0.9913, 0.2687, 0.7781], ["O", 0.311, 0.9702, 0.9513], ["O", 0.5748, 0.2396, 0.8377], ["Ti", 0.2079, 0.8881, 0.908], ["O", 0.8612, 0.3402, 0.8814], ["O", 0.5325, 0.4374, 0.613], ["O", 0.967, 0.6744, 0.8257], ["O", 0.9169, 0.846, 0.6442], ["O", 0.4732, 0.3992, 0.7827], ["O", 0.8448, 0.0834, 0.6506], ["O", 0.8267, 0.9463, 0.9634], ["Ti", 0.0745, 0.0056, 0.829], ["O", 0.9306, 0.5479, 0.8948], ["O", 0.5007, 0.4958, 0.6969], ["O", 0.0074, 0.4975, 0.5021], ["O", 0.0073, 0.9186, 0.554], ["Ti", 0.7264, 0.3074, 0.8435], ["O", 0.7446, 0.038, 0.7287], ["O", 0.2364, 0.5653, 0.5459], ["O", 0.4854, 0.0191, 0.7041], ["O", 0.5018, 0.2777, 0.9436], ["O", 0.6149, 0.619, 0.9879], ["Ti", 0.126, 0.1785, 0.9174], ["O", 0.2979, 0.2525, 0.4948], ["O", 0.2799, 0.3104, 0.6783], ["O", 0.6491, 0.1568, 0.4676], ["O", 0.3715, 0.4064, 0.8778], ["Ti", 0.3651, 0.1492, 0.5304], ["O", 0.2772, 0.2252, 0.9265], ["O", 0.6248, 0.5924, 0.7558], ["O", 0.4512, 0.2306, 0.5661], ["O", 0.9869, 0.4301, 0.8084], ["O", 0.1083, 0.6073, 0.9843], ["Ti", 0.3812, 0.624, 0.5339], ["Ti", 0.5485, 0.2835, 0.6085], ["Sc", 0.7119, 0.5364, 0.7004], ["O", 0.4589, 0.6494, 0.582], ["O", 0.9556, 0.9294, 0.4761], ["Sc", 0.9543, 0.7042, 0.6958], ["O", 0.7694, 0.1762, 0.9639], ["O", 0.0395, 0.4798, 0.5914], ["O", 0.2062, 0.7332, 0.9113], ["Ti", 0.2419, 0.6802, 0.7597], ["O", 0.7003, 0.2389, 0.5971], ["O", 0.0841, 0.4709, 0.685], ["Ti", 0.6133, 0.072, 0.8525], ["Ti", 0.3325, 0.0497, 0.8379], ["O", 0.829, 0.7411, 0.4983], ["O", 0.133, 0.1401, 0.9823], ["O", 0.6843, 0.4562, 0.856], ["O", 0.4498, 0.5113, 0.5001], ["O", 0.855, 0.6019, 0.7413], ["O", 0.5981, 0.1899, 0.7559], ["O", 0.2374, 0.0789, 0.5624], ["O", 0.7148, 0.6747, 0.894], ["Ti", 0.5766, 0.0259, 0.7527], ["Ti", 0.8575, 0.2045, 0.9194], ["O", 0.2891, 0.5241, 0.7439], ["O", 0.3666, 0.1987, 0.7457], ["Ti", 0.4568, 0.2448, 0.79], ["Ti", 0.7577, 0.2309, 0.7376], ["Ti", 0.4952, 0.5821, 0.6361], ["O", 0.7309, 0.3579, 0.7087], ["O", 0.92, 0.2061, 0.7334], ["Ti", 0.9749, 0.4662, 0.6431], ["O", 0.6224, 0.9399, 0.8882], ["O", 0.2978, 0.4948, 0.9537], ["Ti", 0.2028, 0.4052, 0.7138], ["Ti", 0.277, 0.9949, 0.6144], ["O", 0.4739, 0.0402, 0.803], ["O", 0.5771, 0.0653, 0.9775], ["O", 0.3418, 0.2114, 0.8333], ["Ti", 0.9389, 0.9182, 0.9247], ["O", 0.6958, 0.0089, 0.8074], ["O", 0.0683, 0.8775, 0.8724], ["O", 0.9645, 0.7542, 0.9425], ["O", 0.9888, 0.2779, 0.9515], ["Ti", 0.065, 0.0606, 0.5673], ["O", 0.6273, 0.6336, 0.4669], ["O", 0.1199, 0.1148, 0.468], ["O", 0.9483, 0.9438, 0.7964], ["O", 0.3526, 0.8933, 0.8696], ["O", 0.6066, 0.8597, 0.7459], ["O", 0.7383, 0.1586, 0.8767], ["O", 0.4924, 0.8028, 0.9554], ["Ti", 0.8473, 0.2036, 0.6134], ["Ti", 0.3706, 0.1799, 0.6887], ["O", 0.8484, 0.3452, 0.4682], ["Ti", 0.8066, 0.9453, 0.6754], ["O", 0.2759, 0.0665, 0.6644], ["Ti", 0.4066, 0.2579, 0.897], ["Ti", 0.4664, 0.5274, 0.749], ["O", 0.1282, 0.3197, 0.7531], ["Ti", 0.8106, 0.9143, 0.7737], ["O", 0.4349, 0.7847, 0.6605], ["O", 0.9039, 0.3255, 0.6426], ["Ti", 0.2944, 0.53, 0.898], ["Ti", 0.0789, 0.5676, 0.5467], ["Sc", 0.4841, 0.9572, 0.9312], ["O", 0.2324, 0.8377, 0.6122], ["O", 0.099, 0.9382, 0.9503], ["O", 0.0963, 0.2967, 0.881], ["O", 0.0184, 0.7125, 0.566], ["O", 0.3395, 0.7522, 0.4991], ["O", 0.1876, 0.0637, 0.8773], ["Ti", 0.965, 0.5847, 0.7819], ["O", 0.322, 0.588, 0.6519], ["Ti", 0.7695, 0.525, 0.8993]]}, "definitions": "The barrier for holes is the channel's valence edge less the insulator's, and that for electrons is the insulator's conduction edge less the channel's. By our own rule, the glass's valence edge passes over one filled level for every 20 anions, which in oxides usually puts it 0.2 to 0.7 eV under the highest, and with nitrogen can put it further. Its conduction edge passes over up to as many empty levels that are spread over fewer than ten atoms.", "run_times": ["r²SCAN and HSE06 on the channel's crystal in our DFT code (8 atoms): 44 s on 16 vCPUs (Intel Xeon).", "melt, quench and vibrations of the glass with PET-MAD, 6 runs (106 atoms): 1,578 to 1,669 s each on 4 vCPUs (AMD EPYC).", "r²SCAN relaxation of the glass in our DFT code, 6 runs (106 atoms): 140 to 824 s each on 16 vCPUs (AMD EPYC, Intel Xeon).", "levels of the glass in our DFT code, once with HSE06 and twice with dielectric-dependent PBE0, 6 runs (106 atoms): 296 to 1,146 s each on 16 vCPUs (AMD EPYC, Intel Xeon).", "melt and quench of the insulator on the channel with PET-MAD, 10 runs (231 atoms): 574 to 2,072 s each on 16 vCPUs (AMD EPYC, Intel Xeon).", "r²SCAN relaxation of the stack in our DFT code, 10 runs (231 atoms): 263 to 1,031 s each on 16 vCPUs (AMD EPYC, Intel Xeon)."]}